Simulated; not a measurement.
{"formula": "Ba2Zn3In4Sn", "space_group": "P-4m2", "property": "orbital make-up of the electronic states", "method": {"name": "r²SCAN, with Löwdin's projections of the states", "program": "our DFT code", "known_error": "In our tests on 61 crystals, our DFT code and VASP agreed within 0.05 eV on a centre and 1 point on a share nine times in ten, but another choice of orbitals often changes a share by 10 to 60% of itself, and typically moves a centre by 0.1 eV, or by 0.3 for an early metal's d and 0.7 for a metal's p."}, "notes": ["Our DFT code projects the states on free atoms' orbitals, made orthogonal by Löwdin's method, and our own script averages over energy, so counts and shares are approximate.", "A shell's centre is the mean energy of the middle 80% of its filled states, over all its element's atoms, and its marks are the means around their 10% and 90% points. Its count includes its share of the bonds, so a formally empty shell has one too.", "In our tests against measurement (in arXiv:1505.05245 and arXiv:2007.11150), r²SCAN put the d states of Zn and Cd 1.6 to 3.2 eV too high.", "Energies are from the Fermi level, and states are counted down to −17 eV. A shell may have gaps between its marks, so its centre is a mean and needn't be a level. Weight in a distant band can pull a mark far out, and the centre too.", "Densities of states are of both spins, and are converged to about 5%, except beside narrow peaks and in dips. Those at the Fermi level are averaged over about 0.1 eV, so beside a steep edge they take in its tail.", "The rest of the states lies in shells that aren't named, such as most elements' outer s, or in no orbital, as between the atoms. Most metals' empty p shells aren't projected on, so their neighbours' counts and shares take in part of that weight.", "The empty d shell of Ba is projected on for the shares, and not for the counts.", "The d shell of Ba is wide enough to take in part of the neighbours' states, so its weight at the Fermi level can be too high.", "These states are calculated without spin–orbit coupling, which would split Ba 5p, In 5p and Sn 5p."], "structure": {"cell": {"a": 4.758, "c": 11.791}, "sites": [["Ba", "2g", 0, 0.5, 0.2533], ["Zn", "1a", 0, 0, 0], ["Zn", "2g", 0, 0.5, 0.6282], ["In", "1c", 0.5, 0.5, 0.5], ["In", "1d", 0, 0, 0.5], ["In", "2g", 0, 0.5, 0.8575], ["Sn", "1b", 0.5, 0.5, 0]], "relaxed_in": "r²SCAN", "starting_structure": "a calculated one from the Alexandria database"}, "values": {"filled_shells": {"Ba 5p": {"electrons_per_atom": 6.0, "centre_eV": -13.82, "lower_mark_eV": -13.9, "upper_mark_eV": -13.4}, "Zn 3d": {"electrons_per_atom": 10.0, "centre_eV": -7.38, "lower_mark_eV": -7.6, "upper_mark_eV": -7.2}, "In 5s": {"electrons_per_atom": 1.4, "centre_eV": -5.41, "lower_mark_eV": -8.3, "upper_mark_eV": -2.0}, "In 5p": {"electrons_per_atom": 2.8, "centre_eV": -2.42, "lower_mark_eV": -7.2, "upper_mark_eV": -0.4}, "Sn 5s": {"electrons_per_atom": 1.4, "centre_eV": -7.51, "lower_mark_eV": -9.3, "upper_mark_eV": -3.1}, "Sn 5p": {"electrons_per_atom": 3.0, "centre_eV": -3.05, "lower_mark_eV": -6.8, "upper_mark_eV": -0.8}}, "states_at_the_fermi_level_per_eV_per_atom": 0.37, "mean_states_per_eV_per_atom_in_ranges_from_the_fermi_level": {"−1.5 to 0 eV": 0.48, "−0.3 to 0 eV": 0.41, "0 to 0.3 eV": 0.35, "0 to 1.5 eV": 0.31}, "shares_at_the_fermi_level_percent": {"In 5p": 48, "Ba 5d": 23, "Sn 5p": 8, "In 5s": 4, "Sn 5s": 2, "Zn 3d": 1, "the rest": 15}, "states_at_the_fermi_level_per_eV_per_atom_of_its_element": {"Ba 5d": 0.43, "Zn 3d": 0.009, "In 5s": 0.04, "In 5p": 0.44, "Sn 5s": 0.061, "Sn 5p": 0.3}}, "ground_state": {"method": "r²SCAN", "program": "our DFT code", "energy_above_hull_meV_per_atom": 55, "magnetic_order": "none"}, "notes_on_the_results": {"notes": ["Within 1.5 eV of the Fermi level the density of states, per eV and atom and averaged over about 0.1 eV, is highest (0.68) at −1.05 eV. It stays above half of that from −2.23 to +0.08 eV, which reaches beyond those 1.5 eV. Within 1.5 eV of the Fermi level it is lowest (0.18) at +0.70 eV."]}, "run_times": {"this_property": ["Our DFT code, r²SCAN single point with density of states, 2 runs (10 atoms, 192 k-points, 1,176-point k-mesh for the density of states): 33 to 39 s each on 16 vCPUs (AMD EPYC).", "Of these, the runs added for the analysis of the shells (methods run: r²SCAN) used 10 vCPU-minutes.", "Of these, the runs added for the analysis of the Fermi level (methods run: r²SCAN) used 8.8 vCPU-minutes.", "A calculation may also rest on runs that weren't added for it."]}}